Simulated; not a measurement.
{"material": "ScRe2", "space_group": "P6_3/mmc (194)", "method": "Plane-wave PAW DFT in our DFT code, on a perfect, fully ordered crystal, which may really be disordered, or stable only at another pressure or temperature. The main method, r²SCAN, relaxed it at 0 K within its space group, and searched its primitive cell for a lower electronic or magnetic state. Its Fermi surface is in r²SCAN, PBEsol, LAK (the meta-GGA of Lebeda, Aschebrock and Kümmel), HSE06 and r²SCAN with spin–orbit coupling, all from that structure and any moments, with no further search. Spin–orbit coupling is left out unless it's named. The interpolated bands were cut into sheets at a row of energies, for a thermal mean at 295 K, and Chambers's formula was summed over the electrons' semiclassical orbits on them, without magnetic breakdown. Except in any section on phonons, the scattering isn't calculated. Every state is assumed to have either the same mean free path λ or the same relaxation time, whose size then cancels from the weak-field Hall coefficient. In r²SCAN, PBEsol and r²SCAN with spin–orbit coupling the sheets are the program's coarser ones, since the run with the usual ones failed. The Hall tensors for assumed scattering in r²SCAN, PBEsol and r²SCAN with spin–orbit coupling, at 295 K, and any bands' parts of them, come instead from further runs, in which our own code summed the weak-field limit of Chambers's formula over the sheets' triangles, with no orbits. Those sheets were cut at the usual accuracy, though in r²SCAN with spin–orbit coupling without the program's optional refinement.", "definitions": "The Hall tensor R is that of E = (R B) × J, and is negative for electrons. Its mean is a third of its trace. The Hall density is 1/|eR|, from that mean, and counts the carriers only for a single round pocket. ρλ is the resistivity times an equal path, and its mean is that of the mean conductivity. The Hall mobility is the size of the mean R over the mean resistivity, so in an anisotropic metal it mixes directions. It's left out where the anisotropy is extreme, or puts it above the mobility for every choice of axes. The ballistic conductance is per area of the named plane. x lies along a, y in the plane of a and b, and z at right angles to both.", "tests": "Our tests, as shares of a Hall tensor's largest component (or of 0.5e-10 m³/C, if that is more), for assumed scattering: in the main method, finer meshes and sheets moved about 4,000 metals' tensors at 0 K by a median 0.3%, about one in 100 by over 10%, and the worst by 56%. Our own sum over the triangles stands in for the orbits where the usual sheets failed, where ρλ differs over tenfold between directions, or where the tensors at 0 and 295 K lie very far apart. In PBEsol, VASP with BoltzTraP2 repeated 131 cells of up to 8 atoms within a median 2.5% for equal paths and 5% for equal times, though a tenth were over about 20% off, and the worst 73%. The finer settings moved the mean transverse magnetoresistance at 100 T nm by a median 0.3% of itself and up to 20%, where it's over 0.001%. HSE06's k-mesh is twice as coarse as the others', and neither it nor the phonons' meshes were tested.", "lab_check": "Our Hall coefficients missed their lab check, which was fixed beforehand for equal paths. In 15 nonmagnetic compounds at room temperature, two of them silicides and none an aluminide, the main method's differed from the measured ones by a median 59%, with one sign wrong, and 5 of 14 elements' signs were wrong too. For equal times the compounds' differed by 57%, with no sign wrong. With the phonons' own scattering they differed by 39%, with no sign wrong, in the 14 that gave a value. Most of the measurements are of films or were read off figures, and three doubtful ones were left out. Other studies of three of our worst misses, which we looked for only afterwards, differ from those used by up to tenfold and lie nearer to ours, so these figures may overstate our errors up to twofold.", "series": ["Crystals in P6_3/mmc with 2+6 Re and 4 X in the primitive cell: Hall coefficients", "Crystals in P6_3/mmc with 4 Sc and 2+6 X in the primitive cell: Hall coefficients"], "doubts": ["Some of these results are doubtful; see the notes after them."], "with_the_phonons'_scattering": "Its phonons weren't calculated, so its stability is unchecked too.", "Hall_coefficient_at_295_K_for_assumed_scattering_1e-10_m3_C": {"r²SCAN": {"equal_mean_free_paths": {"field along a": -1.53, "field along c": 1.43, "mean": -0.546}, "equal_relaxation_times": {"field along a": -0.575, "field along c": 5.83, "mean": 1.56}}, "PBEsol": {"equal_mean_free_paths": {"field along a": -1.37, "field along c": 0.953, "mean": -0.596}, "equal_relaxation_times": {"field along a": -0.259, "field along c": 5.87, "mean": 1.78}}, "LAK": {"equal_mean_free_paths": {"field along a": -1.91, "field along c": 1.14, "mean": -0.889}, "equal_relaxation_times": {"field along a": -1.01, "field along c": 5.28, "mean": 1.09}}, "HSE06": {"equal_mean_free_paths": {"field along a": -1.86, "field along c": 1.47, "mean": -0.751}, "equal_relaxation_times": {"field along a": -1.04, "field along c": 5.55, "mean": 1.16}}, "r²SCAN with spin–orbit coupling": {"equal_mean_free_paths": {"field along a": -0.05, "field along c": 2.06, "mean": 0.652}, "equal_relaxation_times": {"field along a": 1.47, "field along c": 6.37, "mean": 3.11}}}, "its_mean_for_equal_paths": {"sign": "The methods disagree on its sign.", "range_across_methods_1e-10_m3_C": 1.54, "as_percent_of_their_mean_size": 220.0, "equal_times_give_the_opposite_sign_in": ["r²SCAN", "PBEsol", "LAK", "HSE06"]}, "from_that_mean": {"r²SCAN with spin–orbit coupling": {"sign": "as of holes", "Hall_density_1e22_per_cm3": 9.57, "Hall_density_per_atom": 1.64, "Hall_mobility_for_each_nm_of_path_cm2_V_s": 0.461}}, "by_band_in_r²SCAN_for_equal_paths": {"about": "The bands near the Fermi level, upwards in energy, but for those with next to no part. Two that a screw axis sticks together on a face of the zone count as one.", "bands": [{"percent_of_the_conductivity": 0.7, "part_of_the_mean_Hall_coefficient_1e-10_m3_C": 0.214}, {"percent_of_the_conductivity": 1.4, "part_of_the_mean_Hall_coefficient_1e-10_m3_C": 0.315}, {"percent_of_the_conductivity": 11.0, "part_of_the_mean_Hall_coefficient_1e-10_m3_C": 0.981}, {"percent_of_the_conductivity": 26.6, "part_of_the_mean_Hall_coefficient_1e-10_m3_C": 1.06}, {"percent_of_the_conductivity": 46.1, "part_of_the_mean_Hall_coefficient_1e-10_m3_C": -1.64}, {"percent_of_the_conductivity": 14.2, "part_of_the_mean_Hall_coefficient_1e-10_m3_C": -1.47}]}, "magnetoresistance": {"about": "The rise of the resistivity in a field, in % and to no finer than 0.001, for equal paths. It depends only on the field times the path. A mean is over fields and currents along x, y and z. These values have no lab check.", "transverse_mean": {"r²SCAN": {"100 T nm": 1.7, "1000 T nm": 43.0}, "PBEsol": {"100 T nm": 1.9, "1000 T nm": 47.0}, "LAK": {"100 T nm": 1.5, "1000 T nm": 41.0}, "HSE06": {"100 T nm": 1.3, "1000 T nm": 39.0}, "r²SCAN with spin–orbit coupling": {"100 T nm": 1.3, "1000 T nm": 37.0}}, "longitudinal_mean": {"r²SCAN": {"100 T nm": 0.61, "1000 T nm": 10.0}, "PBEsol": {"100 T nm": 0.69, "1000 T nm": 11.0}, "LAK": {"100 T nm": 0.52, "1000 T nm": 9.7}, "HSE06": {"100 T nm": 0.45, "1000 T nm": 9.4}, "r²SCAN with spin–orbit coupling": {"100 T nm": 0.34, "1000 T nm": 8.0}}, "in_r²SCAN_at_100_T_nm": {"field along x": {"current along x": 0.66, "current along y": 1.4, "current along z": 2.9}, "field along y": {"current along x": 1.4, "current along y": 0.7, "current along z": 2.9}, "field along z": {"current along x": 0.81, "current along y": 0.8, "current along z": 0.48}}}, "Fermi_surface": {"r²SCAN": {"rho_lambda_1e-16_ohm_m2": {"along a": 14.3, "along c": 9.84, "mean": 12.4}, "mean_speed_1e5_m_s": 4.61, "ballistic_conductance_1e15_S_m2": {"(0001)": 0.66, "(10-10)": 0.525, "(11-20)": 0.536, "(10-11)": 0.595}}, "PBEsol": {"rho_lambda_1e-16_ohm_m2": {"along a": 13.8, "along c": 9.69, "mean": 12.1}, "mean_speed_1e5_m_s": 4.21, "ballistic_conductance_1e15_S_m2": {"(0001)": 0.673, "(10-10)": 0.543, "(11-20)": 0.557, "(10-11)": 0.614}}, "LAK": {"rho_lambda_1e-16_ohm_m2": {"along a": 15.1, "along c": 10.3, "mean": 13.1}, "mean_speed_1e5_m_s": 4.89, "ballistic_conductance_1e15_S_m2": {"(0001)": 0.635, "(10-10)": 0.502, "(11-20)": 0.51, "(10-11)": 0.567}}, "HSE06": {"rho_lambda_1e-16_ohm_m2": {"along a": 15.4, "along c": 10.7, "mean": 13.4}, "mean_speed_1e5_m_s": 5.55, "ballistic_conductance_1e15_S_m2": {"(0001)": 0.618, "(10-10)": 0.492, "(11-20)": 0.5, "(10-11)": 0.551}}, "r²SCAN with spin–orbit coupling": {"rho_lambda_1e-16_ohm_m2": {"along a": 14.9, "along c": 12.9, "mean": 14.2}, "mean_speed_1e5_m_s": 4.15, "ballistic_conductance_1e15_S_m2": {"(0001)": 0.535, "(10-10)": 0.495, "(11-20)": 0.505, "(10-11)": 0.53}}}, "at_0_K": {"Hall_coefficient_1e-10_m3_C": {"r²SCAN": {"equal_mean_free_paths": {"field along a": -1.42, "field along c": 1.42, "mean": -0.476}, "equal_relaxation_times": {"field along a": -0.562, "field along c": 5.81, "mean": 1.56}}}, "largest_change_of_a_component_with_finer_meshes_and_sheets_in_r²SCAN": {"equal_mean_free_paths": {"1e-10_m3_C": 0.002, "percent_of_the_largest_component": 0.1}, "equal_relaxation_times": {"1e-10_m3_C": 0.001, "percent_of_the_largest_component": 0.0}}}, "copper_calculated_likewise": {"Hall_coefficient_at_295_K_1e-10_m3_C": {"with_the_phonons'_scattering": {"r²SCAN": -0.399, "PBEsol": -0.389, "RPBE": -0.477}, "equal_mean_free_paths": {"r²SCAN": -0.357, "PBEsol": -0.358, "LAK": -0.35, "HSE06": -0.375}, "equal_relaxation_times": {"r²SCAN": -0.452, "PBEsol": -0.453, "LAK": -0.444, "HSE06": -0.472}}, "transverse_magnetoresistance_at_100_T_nm_percent": {"r²SCAN": 0.027, "PBEsol": 0.027, "LAK": 0.027, "HSE06": 0.028}}, "structure_in_r²SCAN": {"conventional_cell": {"lengths_A": [5.2648, 5.2648, 8.5665], "angles_deg": [90.0, 90.0, 120.0]}, "primitive_vectors_A": [[5.2648, 0.0, 0.0], [-2.6324, 4.5594, 0.0], [0.0, 0.0, 8.5665]], "fractional_sites": [["Sc", 0.3333, 0.6667, 0.062], ["Sc", 0.6667, 0.3333, 0.562], ["Sc", 0.6667, 0.3333, 0.938], ["Sc", 0.3333, 0.6667, 0.438], ["Re", 0.0, 0.0, 0.0], ["Re", 0.0, 0.0, 0.5], ["Re", 0.8283, 0.6566, 0.25], ["Re", 0.3434, 0.1717, 0.25], ["Re", 0.8283, 0.1717, 0.25], ["Re", 0.1717, 0.3434, 0.75], ["Re", 0.6566, 0.8283, 0.75], ["Re", 0.1717, 0.8283, 0.75]]}, "notes_on_the_results": {"doubts": ["In HSE06 the program warned of a possible lower state, with a gap or unpaired spins, though true metals can get that warning too. None was searched for.", "The mean Hall coefficient's sign depends on the scattering: r²SCAN's for equal paths is the opposite of that for equal times, and so may be wrong.", "In r²SCAN its bands' parts of the mean Hall coefficient for equal paths nearly cancel, so unequal scattering could change even its sign."]}, "run_times": ["r²SCAN relaxation of the crystal, with a search for lower electronic states, in our DFT code (12 atoms): 101 s on 32 vCPUs (AMD EPYC).", "r²SCAN Fermi sheets at 295 K, with their orbits in a magnetic field, in our DFT code, in which at least one calculation stopped for want of memory: 123 s on 16 vCPUs (AMD EPYC).", "r²SCAN Fermi sheets at 295 K, with their orbits in a magnetic field, in our DFT code (12 atoms): 124 s on 16 vCPUs (Intel Xeon).", "r²SCAN Fermi sheets at 0 K, with their orbits in a magnetic field, in our DFT code, 2 runs (12 atoms): 49 to 88 s each on 16 vCPUs (AMD EPYC 9755, Intel Xeon).", "PBEsol Fermi sheets at 295 K, with their orbits in a magnetic field, in our DFT code, in which at least one calculation stopped for want of memory: 163 s on 16 vCPUs (Intel Xeon).", "PBEsol Fermi sheets at 295 K, with their orbits in a magnetic field, in our DFT code (12 atoms): 45 s on 16 vCPUs (Intel Xeon).", "LAK Fermi sheets at 295 K, with their orbits in a magnetic field, in our DFT code (12 atoms): 375 s on 16 vCPUs (Intel Xeon).", "HSE06 Fermi sheets at 295 K, with their orbits in a magnetic field, in our DFT code (12 atoms): 148 s on 16 vCPUs (AMD EPYC 9R45).", "r²SCAN with spin–orbit coupling Fermi sheets at 295 K, with their orbits in a magnetic field, in our DFT code, in which at least one calculation stopped for want of memory: 125 s on 16 vCPUs (AMD EPYC).", "r²SCAN with spin–orbit coupling Fermi sheets at 295 K, with their orbits in a magnetic field, in our DFT code (12 atoms): 62 s on 16 vCPUs (AMD EPYC).", "r²SCAN Fermi sheets at 295 K, for the sum over their triangles, in our DFT code, 2 runs (12 atoms): 25 to 320 s each on 16 vCPUs (AMD EPYC, Intel Xeon).", "PBEsol Fermi sheets at 295 K, for the sum over their triangles, in our DFT code, 2 runs (12 atoms): 54 to 156 s each on 16 vCPUs (AMD EPYC).", "r²SCAN with spin–orbit coupling Fermi sheets at 295 K, for the sum over their triangles, in our DFT code (12 atoms): 122 s on 16 vCPUs (AMD EPYC)."]}